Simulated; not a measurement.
{"formula": "AuOF", "space_group": "R-3", "property": "point defect", "of": {"defect": "N on O's site"}, "method": {"name": "r²SCAN supercell at one k-point, searched from several starting structures in PBEsol, corrected for its size, and set against HSE06's band edges", "program": "VASP 6.6.1, with our DFT code for the band edges and the permittivity, our DFT code for the search for higher spins, and pydefect 0.10.1 for the correction", "known_error": "Twenty-four acceptors' levels were 0.26 eV from measured ones on average, and mostly too deep; formation energies were 0.5 eV off for Schottky and Frenkel pairs, nearly all in halides, and a like calculation of neutral oxygen vacancies was 0.8 eV off."}, "notes": ["Charges from +1 to −1 were calculated, in a supercell of 72 atoms whose images lie 11.3 Å apart. There, at one mean-value k-point, away from Γ, VASP relaxed eight defect structures with PBEsol, and then, with r²SCAN, the best at each charge that the defect held. A relaxation stops, often at its first step in the second functional, once it is predicted to gain under 4 meV more in the first or 8 meV in the second, and that gain is counted. One that runs out of steps may have up to 50 meV left. The size correction (after Kumagai and Oba) uses a static permittivity of 4.9 to 5.1 by axis.", "The remaining notes are on the crystal's structure and ground state.", "In our tests on compounds of Rh, Ir, Pd, Pt or Au with oxygen or a halogen, the gap in r²SCAN was typically 30 to 50% narrower than HSE06's, which may itself be too wide."], "caution": "Some of these results are doubtful; see the notes after them.", "values": {"host_band_gap_eV": 3.23, "stable_charges": null, "transition_levels": [{"charges": "+1/0", "above_valence_band_eV": null, "below_conduction_band_eV": null}, {"charges": "0/-1", "above_valence_band_eV": 2.58, "below_conduction_band_eV": 0.65}], "formation_energy_with_fermi_level_at_valence_band_top_eV": {"+1": null, "0": 3.18, "-1": 5.75}, "formation_energy_with_fermi_level_in_mid_gap_eV": 3.18, "growth_for_these_energies": {"chemical_potentials_from_elements_at_0_K_eV": {"N": -1.03, "O": -0.38}, "in_equilibrium_with": ["elemental Au", "N₂ gas at 1000 K and 1 bar", "solid Au₃F₈ from the Materials Project"]}, "unpaired_electrons": {"+1": null, "0": 1, "-1": 0}, "capture_of_a_carrier": {"charge_before": -1, "captures": "hole", "zero_phonon_line_eV": 2.57, "relaxation_energy_eV": 0.53, "mean_phonon_energy_meV": 52, "huang_rhys_factor": null, "classical_barrier_to_nonradiative_capture_eV": null, "emission_peak_if_radiative_eV": 2.04, "emission_width_at_300_K_eV": 0.45}}, "structure": {"cell": {"a": 13.35, "c": 6.239}, "sites": [["Au", "18f", 0.0537, 0.4658, 0.1795], ["O", "18f", 0.0054, 0.5837, 0.1201], ["F", "18f", 0.0725, 0.2136, 0.7899]], "relaxed_in": "r²SCAN", "starting_structure": "a guess, made by putting other elements into another crystal's structure, and relaxing or resizing it with learned potentials"}, "ground_state": {"method": "r²SCAN", "program": "our DFT code", "energy_above_hull_meV_per_atom": 0, "magnetic_order": "none"}, "notes_on_the_results": {"notes": ["Aligned by the mean electrostatic potential, HSE06's valence-band top lies 0.87 eV below r²SCAN's, and its conduction-band bottom 0.53 eV above r²SCAN's, whose gap is 1.83 eV with the supercell's settings. These values leave out spin–orbit coupling, which narrows the ground state's gap by 0.03 eV. Unless it is said below, a deep level stays put while those edges move, so its depth changes by that edge's shift.", "At a charge of −1, it has 3 Au at 1.97 to 2.00 Å, where O had 3 Au at 1.98 to 2.01 Å. At a charge of 0, with one unpaired electron and 69% of the atoms' spin on one N, it has 3 Au at 1.94 Å, where O had 3 Au at 1.98 to 2.01 Å, and lies 0.3 Å off the site. At a charge of +1, it has 3 Au at 1.91 to 1.94 Å, where O had 3 Au at 1.98 to 2.01 Å, and lies 0.3 Å off the site.", "By these energies the crystal can't form from F₂ and O₂ at 1000 K and 1 bar (−1.09 eV for F and −1.10 eV for O), so the growth that needs the least of those gases is taken, whether or not it is the best.", "Where a closed shell's last filled and first empty orbitals lay close in energy and were at least partly localised, our DFT code relaxed it in r²SCAN both without spin and as a triplet. For the charge of +1, where they lay 0.23 eV apart, the triplet puts a hole into the valence band, and so isn't counted as a state of the defect; its total energy is 0.04 eV higher than the closed shell's. With the true, wider gap the defect might hold such a triplet, so the spin at +1 is unsure in r²SCAN. No state with opposed spins and no net moment was sought.", "At a charge of −1 the defect can capture a hole from the valence-band top, which frees 2.57 eV. The atoms then move, by 3.3 amu^½ Å in mass-weighted distance, and give 0.53 eV to phonons, so the emission peaks at 2.04 eV. Of that relaxation, 0.07 eV is the correction for the cell's size, mostly for the ions' polarisation beyond it. The motion and its forces are only those within the cell. By the forces that set off that motion, the phonons' mean energy is 52 meV. That makes the band 0.39 eV wide at half its height in the cold, and 0.45 eV at 300 K. The classical barrier to capture and the Huang–Rhys factor are too sensitive to the small forces that were left on the initial structure to be given. Any error in HSE06's gap passes into these energies. Stiff modes rule the phonons' mean energy, so a Huang–Rhys factor made from it would be a lower bound. In our tests in GaN, this method's emission peaks were 0.15 to 0.9 eV too low.", "This method gives each carrier all of its band edge's move from r²SCAN to HSE06, or none of it, though a carrier may really take a part. Carriers that several atoms near the defect share are given none, which may leave the calculated state too low at a charge of +1. So the energy at a charge of +1 turns on that, and isn't settled. That leaves the list of stable charges and the level (+1/0) unsettled.", "Only the nearest neighbours are listed, so longer bonds may be left out. HSE06 often makes so wide a gap too narrow, by a few tenths of an eV or, in the widest, by over 2 eV, so levels may lie further from one edge or both than is given, and one just inside the true gap may be missed. The edges' error also passes into the formation energies of charged states, and of those with a shallow or localised carrier.", "With two or more holes, this defect may have a lower structure than the search found, since the atoms around it can then bond or move in more ways than were tried. So the values that this is likeliest to change aren't given, and the others are for the structures that were found."]}, "run_times": {"this_property": ["Our DFT code, r²SCAN single point (18 atoms, 32 k-points): 9 s on 4 vCPUs (AMD EPYC).", "Our DFT code, HSE06 single point with band energies (18 atoms, 32 k-points, bands at 2 k-points): 71 s on 16 vCPUs (AMD EPYC).", "Our DFT code, r²SCAN single point with band energies (18 atoms, 80 k-points, bands at 4 k-points): 12 s on 4 vCPUs (AMD EPYC).", "Our DFT code, r²SCAN DFPT Γ-point phonons, permittivity and Born charges with their ground state (18 atoms, 54 k-points, further k-points of its own for the field's response): 44 s on 16 vCPUs (AMD EPYC).", "pydefect, finite-size charge corrections, 17 runs: 2 to 3 s each on 4 vCPUs, summing to 41 s.", "Our DFT code, r²SCAN relaxation of a supercell's atoms, to compare its spins, 2 runs (72 atoms, 1 k-point): 2.1 min (3 steps) and 7.1 min (spin-polarised, 5 steps) on 4 vCPUs (Intel Xeon).", "Its runs, timed or not, include those on the perfect crystal, and any on an element, but not those behind its hull of competing phases."]}}